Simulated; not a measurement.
{"formula": "LaBiSnO6", "space_group": "P-31c", "property": "effective masses", "method": {"name": "r²SCAN without spin–orbit coupling or phonons, as the bare bands' conductivity masses, averaged over each edge's carriers at 300 K", "program": "The DFT code and BoltzTraP2 26.3.1", "known_error": "We have no test on bands as narrow as its holes', whose masses depend strongly on the functional, and whose real carriers often hop as small polarons, while in our tests the electrons' masses of 12 semiconductors were 8% off HSE06's."}, "notes": ["A carrier's mass is the harmonic mean over directions.", "The distance to the next band is the least at one k-point, among the states within 0.1 eV of the edge.", "Spin–orbit coupling on its heavy atoms can change the masses markedly.", "Coordinates of k are in the reciprocal axes of the conventional cell.", "The remaining notes are on the crystal's structure and ground state.", "The gap in r²SCAN is typically 20 to 30% too narrow, by our tests."], "caution": "Some of these results are doubtful; see the notes after them.", "values": {"electron_mass_mₑ": 0.63, "electron_masses_by_direction_mₑ": {"in the ab plane": 0.58, "along c": 0.8}, "electron_density_of_states_mass_mₑ": 0.61, "effective_density_of_conduction_states_at_300_K_per_cm3": 1.2e+19, "conduction_bottom_at": "Γ", "distance_to_the_next_conduction_band_eV": 0.43, "hole_mass_mₑ": 3.8, "hole_masses_by_direction_mₑ": {"in the ab plane": 4.2, "along c": 3.3}, "hole_density_of_states_mass_mₑ": 13, "effective_density_of_valence_states_at_300_K_per_cm3": 1.1e+21, "valence_top_at": "near k = (0.19, 0.15, 0.24)", "distance_to_the_next_valence_band_eV": 0.0}, "structure": {"cell": {"a": 5.469, "c": 10.428}, "sites": [["La", "2b", 0, 0, 0], ["Bi", "2c", "1/3", "2/3", 0.25], ["Sn", "2d", "2/3", "1/3", 0.25], ["O", "12i", 0.0045, 0.3656, 0.64]], "relaxed_in": "r²SCAN", "starting_structure": "a calculated one from the Alexandria database"}, "ground_state": {"method": "r²SCAN", "program": "dft", "energy_above_hull_meV_per_atom": 36, "magnetic_order": "none"}, "notes_on_the_results": {"notes": ["HSE06 puts the valence top near k = (0.25, 0, 0), so the holes' masses may differ from these."]}, "run_times": {"this_property": ["r²SCAN single point with band energies, 2 runs (18 atoms, 48 k-points): 8 s (bands at 1 k-point) and 18 s (bands at 35 k-points) on 4 vCPUs (AMD EPYC).", "r²SCAN single point with band energies, 4 runs (18 atoms, 48 k-points): from 17 s to 36 s (both of those: bands at 320 k-points) on 16 vCPUs (AMD EPYC), summing to 1.7 min.", "BoltzTraP2, band interpolation and Boltzmann transport (18 atoms, 11 bands, 468 irreducible k-points): 7 s on 4 vCPUs (Intel Xeon).", "Together these used 29 vCPU-minutes."]}}